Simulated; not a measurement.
{"formula": "Mg2Cr3VS8", "space_group": "R-3m", "property": "a calculation that gave no result", "of": {"calculation": "magnetocrystalline anisotropy", "settings": {"functional": "r2SCAN", "self-consistent": false}}, "method": {"name": "magnetocrystalline anisotropy, for the crystal as relaxed in r²SCAN", "program": "dft"}, "notes": ["The remaining notes are on the crystal's structure and ground state.", "r²SCAN can choose the wrong magnetic order, or give one to a crystal that really has none."], "caution": "The crystal's structure or ground state is in some doubt; see the notes after the results.", "structure": {"cell": {"a": 7.219, "c": 17.659}, "sites": [["Mg", "6c", 0, 0, 0.3754], ["Cr", "9d", 0.5, 0, 0.5], ["V", "3a", 0, 0, 0], ["S", "6c", 0, 0, 0.2375], ["S", "18h", 0.1509, 0.8491, 0.0883]], "relaxed_in": "r²SCAN", "starting_structure": "a calculated one from the Materials Project"}, "ground_state": {"method": "r²SCAN", "program": "dft", "energy_above_hull_meV_per_atom": 19, "magnetic_order": "ferromagnetic", "kind_of_order_is_decided_in_this_method": false}, "notes_on_the_results": {"notes": ["The anisotropy is not settled, since spin–orbit coupling cants the spins or mixes the levels too strongly for second variation to hold. Second variation gives K = 0.065 MJ/m³, which isn't given as a value. Spin–orbit coupling is added to the collinear state by second variation. In r²SCAN the spin moments within atomic spheres are Cr 2.81, V 1.76, S1 −0.07, S2 −0.06 μB. The net spin moment gives μ₀M = 0.48 T. The magnetic atoms are taken to be those of Cr and V. Without spin–orbit coupling, and on a rough k-mesh, the gap is about 0.4 eV. The finest k-mesh has 240 points, with 282 empty bands and a smearing of 0.05 eV.", "The remaining notes are on the crystal's structure and ground state.", "The magnetic order is undecided, since an order that lay near or below parallel spins in rougher runs has no final run on this structure.", "A distortion to a lower symmetry strains the crystal by up to 0.6% and shifts atoms by up to 0.02 Å, which is averaged out in the structure that is given.", "Without a U, the gap in r²SCAN of a compound with moments on an open d shell can be several times too narrow."]}, "run_times": {"this_calculation": ["r²SCAN single point with force-theorem magnetic anisotropy, 2 runs (28 atoms, 30 k-points, spin-polarised): 3.1 min and 20 min (240-point k-mesh for the non-self-consistent bands) on 16 vCPUs (AMD EPYC).", "pymatgen, Ewald sums of magnetic dipoles: 1 s on 4 vCPUs (AMD EPYC).", "Together these used 6.1 vCPU-hours."]}}